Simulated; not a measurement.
{"formula": "SrPd2SnP", "space_group": "P4/nmm", "property": "Bader charges", "method": {"name": "r²SCAN, with Bader's analysis of the density", "program": "our DFT code", "known_error": "In our tests on over 100 crystals, our DFT code's and VASP's mean charges of an element differed by 0.01 e in the median, and by about 0.3 e at most, in perchlorates, where our DFT code's match a calculation with all the electrons."}, "notes": ["Sites are numbered by element in the order of the structure's list, and are given only where an element's atoms differ by 0.05 e or more.", "A Bader charge is not an oxidation state: in a salt it's usually smaller, and in an alloy it also counts how the atoms share the space.", "Our own script averages the atoms' charges, and gives any maximum of the density on a bond between two like atoms of a non-metal or metalloid to those atoms.", "Electrons between the atoms, as in an electride, count as an atom's unless the density has a maximum there.", "The values leave out spin–orbit coupling."], "structure": {"origin_choice": 2, "cell": {"a": 4.372, "c": 10.584}, "sites": [["Sr", "2c", 0.25, 0.25, 0.2277], ["Pd", "2a", 0.75, 0.25, 0], ["Pd", "2c", 0.25, 0.25, 0.6579], ["Sn", "2b", 0.75, 0.25, 0.5], ["P", "2c", 0.25, 0.25, 0.8833]], "relaxed_in": "r²SCAN", "starting_structure": "a calculated one from the Open Quantum Materials Database"}, "values": {"mean_charges_e": {"Sr": 1.41, "Pd": -0.52, "Sn": 0.15, "P": -0.52}, "charges_of_unlike_sites_e": {"Pd1": -0.23, "Pd2": -0.81}, "mean_basin_volumes_Å3": {"Sr": 18.0, "Pd": 20.6, "Sn": 22.8, "P": 19.2}}, "ground_state": {"method": "r²SCAN", "program": "our DFT code", "energy_above_hull_meV_per_atom": 57, "magnetic_order": "none"}, "run_times": {"this_property": ["Our DFT code, r²SCAN single point with Bader charges (10 atoms, 432 k-points): 33 s on 4 vCPUs (AMD EPYC)."]}}